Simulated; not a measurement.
{"formula": "Y3Zn4Sn4", "space_group": "Immm", "property": "electric field gradients and quadrupole couplings", "method": {"name": "r²SCAN", "program": "dft", "known_error": "In our tests on 74 crystals, 83 quadrupole couplings of various elements lay typically 10% from the measured ones, and within 25% four times in five, though small ones can be far off."}, "notes": ["The gradients are for atoms at rest. Vzz is the tensor's principal value of largest size. A coupling is the size of eQVzz/h, for the isotope's tabulated quadrupole moment Q (Stone, IAEA, INDC(NDS)-0833, 2021). A site's number counts its element's sites in the structure's order.", "Spin–orbit coupling is left out, which can move the gradients at and beside Sn. In our tests it moved some heavy elements' by next to nothing, and Bi's in Bi₂Se₃ by over half.", "The remaining notes are on the crystal's structure and ground state.", "r²SCAN puts grey tin, the reference for Sn, about 0.1 eV per atom too far below white tin, the metal (against the real difference in Mehl et al., arXiv:2010.07168). So a metal's formation energy can be about 0.1 eV too high for each Sn atom, as our fit to measured intermetallics also finds, with a wide scatter. That changes its energy above the hull only where elemental Sn is a competing phase."], "caution": "Some of these results are doubtful; see the notes after them.", "values": {"sites": {"Y1": {"Vzz_1e21_V_per_m2": -1.11, "asymmetry": 0.21}, "Y2": {"Vzz_1e21_V_per_m2": 2.16, "asymmetry": 0.57}, "Zn1": {"Vzz_1e21_V_per_m2": -2.14, "asymmetry": 0.14, "Vzz_axis": "along c", "isotope": "67Zn", "quadrupole_coupling_size_MHz": 6.32, "highest_NQR_line_MHz": 1.89}, "Zn2": {"Vzz_1e21_V_per_m2": 0.38, "asymmetry": 0.69, "Vzz_axis": "along c (towards a neighbouring Sn)", "isotope": "67Zn", "quadrupole_coupling_size_MHz": 1.11, "highest_NQR_line_MHz": 0.309}, "Sn1": {"Vzz_1e21_V_per_m2": 10.4, "asymmetry": 0.19}, "Sn2": {"Vzz_1e21_V_per_m2": 2.94, "asymmetry": 0.07}}}, "structure": {"cell": {"a": 4.189, "b": 4.435, "c": 26.9}, "sites": [["Y", "2a", 0, 0, 0], ["Y", "4j", 0.5, 0, 0.3571], ["Zn", "4i", 0, 0, 0.2528], ["Zn", "4j", 0.5, 0, 0.0953], ["Sn", "4i", 0, 0, 0.4489], ["Sn", "4j", 0.5, 0, 0.1897]], "relaxed_in": "r²SCAN", "starting_structure": "a guess, made by putting other elements into a known structure and scaling its cell"}, "ground_state": {"method": "r²SCAN", "program": "dft", "energy_above_hull_meV_per_atom": 134, "magnetic_order": "none"}, "notes_on_the_results": {"notes": ["At Zn2, a coarser mesh of k-points changes the gradient by 11%.", "At Y1, Y2, Sn1 and Sn2, a coarser mesh of k-points may change the gradient by up to a quarter, or by 0.04 × 10²¹ V/m² where it is small."]}, "run_times": {"this_property": ["r²SCAN single point with electric field gradients, 2 runs (11 atoms): 12 s (400 k-points) and 34 s (880 k-points) on 16 vCPUs (Intel Xeon)."]}}